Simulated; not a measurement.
{"material": "Nb₂AlC on AlSb(001)", "family": "metallic compounds on III–V and II–VI semiconductors", "design": {"semiconductor": "AlSb", "face": "(001)", "contact": "Nb2AlC"}, "name": "Nb₂AlC on AlSb(001)", "semiconductor": "AlSb", "semiconductor_face": "(001)", "contact": "Nb2AlC", "contact_structure": "MAX phase", "contact_space_group": "P6_3/mmc", "spin": "none, so any magnetic order is left out", "terminating_element": null, "segregated_element": null, "method": "Periodic cells of alternating semiconductor and contact, each with two interfaces and its own orientation of the contact, which takes the strain. The learned potential PET-MAD chose each cell's endings and arrangement. Our DFT code then relaxed all but the semiconductor's middle in r²SCAN (PAW, 480 eV). A barrier joins r²SCAN's Fermi level to the bulk's HSE06 band edges through the electrostatic potential in that middle, with spin–orbit coupling in the valence edge. It and the interface energy are means of the cell's two interfaces. The interface energy is against the bulk semiconductor and the strained contact, whose strain energy is the learned potential's, at the chemical potentials given, and against the pure element for any added atoms. A relaxation has settled once its forces are under 0.12 eV/Å and the next step promises under 0.03 eV, or once they are under 0.35 eV/Å and two steps have gained under 0.03 eV.", "check_against_measurements": {"summary": "This method failed its comparison with measurements on such contacts. Against 47 published barriers of cleanly laid contacts on III–V crystals, nearly all pure metals and two on an antimony-covered face, it was 0.30 eV off (root mean square), and 0.19 eV too low on average. The difference between two contacts on one crystal was 0.22 eV off, which is worse than the 0.17 eV of predicting none, though the difference between two semiconductors under one metal did beat that. These compounds, the ordered alloys and interface energies are unchecked. So these values are this method's, and aren't known to be a real contact's.", "properties": {}}, "notes": ["every interface is clean and at 0 K; the search lets the outer 3 to 4 Å of each crystal mix, which for a reactive metal can take up most or all of the contact, as that may be only 11 Å thick", "the search is short and can miss the lowest arrangement, and the barriers have no image lowering or band bending", "the k-mesh is shifted to leave out the zone's centre, so states at a band's very edge aren't sampled; a negative barrier means that the Fermi level lies in the band, and its size is rough", "VASP supplied the band edges' small steps from the k-mesh to the true extrema, and the spin–orbit shift"], "electron_barrier_eV": 0.58, "hole_barrier_eV": 0.99, "hse06_band_gap_eV": 1.57, "interface_energy_J_per_m2": 1.22, "values_are": "means over the cells", "cells_without_a_result": 0, "barrier_standard_error_eV": 0.1, "barrier_standard_error_is": "from the 0.14 eV by which such a contact's cells usually scatter", "chemical_potentials_against_the_elements_eV": {"Al": -0.27, "Sb": -0.27, "Nb": -0.56, "C": -1.12}, "cells": [{"contact_face": "(0001)", "contact_strains_percent": [-0.5, -4.2], "area_angstrom2": 95.5, "formula": "C24Al76Nb48Sb47", "electron_barrier_eV": 0.53, "hole_barrier_eV": 1.04, "interface_energy_J_per_m2": 1.26, "k_mesh": [4, 2, 1], "largest_force_eV_per_angstrom": 0.055, "relaxation_settled": true, "thickest_mixed_layer_angstrom": 0.0, "contact_atoms": 108, "contact_atoms_over_3.6_angstrom_from_the_semiconductors": 84, "structure_from_the_learned_potential": {"lattice_angstrom": [[4.37, 4.37, 0.0], [-13.11, 8.74, 0.0], [0.056, 2.24, 43.689]], "species": ["Nb", "Nb", "Nb", "Nb", "Nb", "Nb", "Nb", "Nb", "Nb", "Nb", "Nb", "Nb", "Al", "Al", "Al", "Al", "Al", "Al", "Al", "Al", "Al", "Al", "Al", "Al", "Sb", "Sb", "Sb", "Sb", "Sb", "Sb", "Al", "Al", "Al", "Al", "Al", "Sb", "Sb", "Sb", "Sb", "Sb", "Al", "Al", "Al", "Al", "Al", "Sb", "Sb", "Sb", "Sb", "Sb", "Al", "Al", "Al", "Al", "Al", "Sb", "Sb", "Sb", "Sb", "Sb", "Al", "Al", "Al", "Al", "Al", "Sb", "Sb", "Sb", "Sb", "Sb", "Al", "Al", "Al", "Al", "Al", "Sb", "Sb", "Sb", "Sb", "Sb", "Al", "Al", "Al", "Al", "Al", "Sb", "Sb", "Sb", "Sb", "Sb", "Al", "Al", "Al", "Al", "Al", "Sb", "Sb", "Sb", "Sb", "Sb", "Al", "Al", "Al", "Al", "Al", "Sb", "Sb", "Sb", "Sb", "Sb", "Sb", "Al", "Al", "Al", "Al", "Al", "Al", "Al", "Al", "Al", "Al", "Al", "Al", "Nb", "Nb", "Nb", "Nb", "Nb", "Nb", "Nb", "Nb", "Nb", "Nb", "Nb", "Nb", "C", "C", "C", "C", "C", "C", "C", "C", "C", "C", "C", "C", "Nb", "Nb", "Nb", "Nb", "Nb", "Nb", "Nb", "Nb", "Nb", "Nb", "Nb", "Nb", "Al", "Al", "Al", "Al", "Al", "Al", "Al", "Al", "Al", "Al", "Al", "Al", "Nb", "Nb", "Nb", "Nb", "Nb", "Nb", "Nb", "Nb", "Nb", "Nb", "Nb", "Nb", "C", "C", "C", "C", "C", "C", "C", "C", "C", "C", "C", "C"], "cartesian_positions_angstrom": [[0.106, 2.025, -17.852], [-4.266, 8.559, -17.818], [-9.364, 7.116, -17.82], [-3.537, 5.647, -17.808], [-0.604, 4.928, -17.821], [-6.456, 6.382, -17.79], [-7.185, 9.311, -17.784], [-7.91, 12.236, -17.794], [-10.092, 10.041, -17.79], [-2.798, 2.735, -17.786], [2.3, 4.21, -17.786], [-1.341, 7.829, -17.75], [-4.773, 6.854, -15.629], [-8.406, 10.587, -15.616], [-1.831, 6.062, -15.609], [-5.48, 9.799, -15.609], [1.794, 2.562, -15.618], [-1.12, 3.323, -15.606], [-10.611, 8.369, -15.601], [-7.653, 7.649, -15.591], [-6.93, 4.729, -15.586], [3.974, 4.677, -15.572], [1.031, 5.382, -15.567], [-3.928, 3.998, -15.538], [-0.012, 1.981, -13.402], [0.063, 6.747, -13.34], [-4.001, 9.374, -13.284], [-9.17, 8.108, -13.293], [-4.363, 6.532, -13.008], [-8.796, 10.958, -13.003], [-2.161, 2.193, -11.71], [-2.06, 6.526, -11.611], [-6.621, 6.413, -11.562], [2.046, 2.199, -11.574], [-6.537, 11.079, -11.571], [-6.561, 8.746, -10.136], [2.139, 4.419, -10.106], [-2.12, 4.332, -10.104], [-2.12, 8.658, -9.971], [-10.997, 8.811, -9.949], [-4.384, 8.708, -8.52], [-8.726, 8.77, -8.512], [0.007, 4.38, -8.494], [-4.289, 4.359, -8.482], [4.284, 4.382, -8.464], [-0.007, 2.201, -6.954], [-8.739, 6.552, -6.996], [-8.744, 10.93, -6.953], [0.01, 6.551, -6.953], [-4.366, 6.548, -6.96], [-6.555, 10.925, -5.408], [-2.185, 6.555, -5.408], [-6.555, 6.555, -5.408], [2.185, 2.185, -5.408], [-2.185, 2.185, -5.408], [-10.925, 8.74, -3.863], [-6.555, 4.37, -3.863], [-6.555, 8.74, -3.863], [2.185, 4.37, -3.863], [-2.185, 4.37, -3.863], [-4.37, 8.74, -2.318], [0.0, 4.37, -2.318], [-4.37, 4.37, -2.318], [-8.74, 8.74, -2.318], [-8.74, 13.11, -2.318], [-8.74, 6.555, -0.772], [0.0, 6.555, -0.772], [-4.37, 6.555, -0.772], [-8.74, 10.925, -0.772], [0.0, 2.185, -0.772], [-2.185, 6.555, 0.772], [2.185, 2.185, 0.772], [-2.185, 2.185, 0.772], [-6.555, 6.555, 0.772], [-6.555, 10.925, 0.772], [-6.555, 4.37, 2.318], [2.185, 4.37, 2.318], [-2.185, 4.37, 2.318], [-6.555, 8.74, 2.318], [-10.925, 8.74, 2.318], [0.0, 4.37, 3.863], [-8.74, 8.74, 3.863], [-8.74, 13.11, 3.863], [-4.37, 4.37, 3.863], [-4.37, 8.74, 3.863], [0.0, 6.555, 5.408], [-8.74, 10.925, 5.408], [0.0, 2.185, 5.408], [-4.37, 6.555, 5.408], [-8.74, 6.555, 5.408], [2.188, 2.102, 6.932], [-6.557, 6.642, 6.922], [-6.559, 10.917, 6.936], [-2.168, 2.201, 6.957], [-2.202, 6.537, 6.952], [-2.244, 8.805, 8.394], [2.263, 4.309, 8.411], [-10.882, 8.674, 8.55], [-6.598, 8.791, 8.555], [-2.186, 4.373, 8.579], [0.142, 4.438, 10.009], [-4.375, 8.879, 10.017], [-4.514, 4.336, 10.02], [-8.714, 12.979, 10.046], [-8.744, 8.718, 10.158], [0.035, 2.174, 11.445], [-4.408, 6.607, 11.444], [1.558, 6.191, 11.724], [-1.558, 6.969, 11.732], [-8.942, 10.866, 11.785], [-8.533, 6.567, 11.844], [-10.557, 10.484, 13.986], [-6.853, 6.951, 14.01], [-7.562, 9.897, 14.005], [1.824, 4.742, 14.025], [-1.096, 5.463, 14.032], [-9.884, 7.678, 14.042], [-1.823, 8.428, 14.039], [-8.247, 12.755, 14.045], [-4.749, 9.128, 14.056], [-3.256, 3.299, 14.048], [-4.031, 6.216, 14.056], [-0.298, 2.58, 14.066], [3.09, 3.527, 16.191], [-6.401, 8.628, 16.228], [-9.295, 9.356, 16.224], [-3.491, 7.912, 16.229], [-5.684, 5.729, 16.235], [-2.759, 5.003, 16.23], [0.169, 4.272, 16.232], [-7.118, 11.532, 16.256], [0.904, 1.352, 16.248], [-0.566, 7.182, 16.256], [-2.008, 2.084, 16.255], [-8.584, 6.453, 16.287], [-5.18, 7.416, 17.519], [-2.265, 6.688, 17.511], [-7.363, 5.226, 17.531], [-4.449, 4.507, 17.513], [-1.529, 3.782, 17.51], [1.393, 3.048, 17.499], [-8.814, 11.053, 17.505], [0.659, 5.958, 17.51], [-0.794, 0.853, 17.503], [-10.993, 8.865, 17.518], [-8.085, 8.145, 17.529], [-5.906, 10.317, 17.531], [-4.685, 9.1, 18.798], [-1.77, 8.379, 18.791], [-6.864, 6.92, 18.798], [-3.952, 6.191, 18.78], [-1.036, 5.464, 18.781], [1.883, 4.734, 18.774], [-8.323, 12.748, 18.782], [-3.22, 3.283, 18.784], [-0.302, 2.555, 18.778], [-10.5, 10.565, 18.778], [-7.595, 9.831, 18.797], [-9.779, 7.651, 18.803], [-3.458, 7.875, 21.069], [-0.542, 7.157, 21.059], [-5.639, 5.696, 21.068], [-2.731, 4.972, 21.059], [0.19, 4.24, 21.055], [3.102, 3.512, 21.059], [-7.103, 11.523, 21.068], [-1.996, 2.057, 21.053], [0.917, 1.324, 21.058], [-9.285, 9.34, 21.068], [-6.373, 8.606, 21.074], [-8.554, 6.42, 21.074], [-4.683, 9.092, 23.351], [-1.766, 8.373, 23.348], [-6.861, 6.907, 23.356], [-3.954, 6.18, 23.353], [-1.039, 5.46, 23.328], [1.883, 4.735, 23.332], [-8.32, 12.743, 23.349], [-3.218, 3.275, 23.333], [-0.308, 2.543, 23.332], [-10.507, 10.56, 23.339], [-7.592, 9.827, 23.349], [-9.782, 7.64, 23.345], [-5.177, 7.396, 24.638], [-2.254, 6.672, 24.618], [-7.351, 5.211, 24.631], [-4.441, 4.493, 24.629], [-1.532, 3.762, 24.605], [1.388, 3.041, 24.603], [-8.815, 11.055, 24.625], [0.668, 5.956, 24.602], [-0.802, 0.859, 24.618], [-11.006, 8.867, 24.622], [-8.086, 8.13, 24.621], [-5.91, 10.317, 24.625]]}, "structure_relaxed_in_r2scan": {"lattice_angstrom": [[4.37, 4.37, 0.0], [-13.11, 8.74, 0.0], [0.073, 2.27, 43.717]], "species": ["Nb", "Nb", "Nb", "Nb", "Nb", "Nb", "Nb", "Nb", "Nb", "Nb", "Nb", "Nb", "Al", "Al", "Al", "Al", "Al", "Al", "Al", "Al", "Al", "Al", "Al", "Al", "Sb", "Sb", "Sb", "Sb", "Sb", "Sb", "Al", "Al", "Al", "Al", "Al", "Sb", "Sb", "Sb", "Sb", "Sb", "Al", "Al", "Al", "Al", "Al", "Sb", "Sb", "Sb", "Sb", "Sb", "Al", "Al", "Al", "Al", "Al", "Sb", "Sb", "Sb", "Sb", "Sb", "Al", "Al", "Al", "Al", "Al", "Sb", "Sb", "Sb", "Sb", "Sb", "Al", "Al", "Al", "Al", "Al", "Sb", "Sb", "Sb", "Sb", "Sb", "Al", "Al", "Al", "Al", "Al", "Sb", "Sb", "Sb", "Sb", "Sb", "Al", "Al", "Al", "Al", "Al", "Sb", "Sb", "Sb", "Sb", "Sb", "Al", "Al", "Al", "Al", "Al", "Sb", "Sb", "Sb", "Sb", "Sb", "Sb", "Al", "Al", "Al", "Al", "Al", "Al", "Al", "Al", "Al", "Al", "Al", "Al", "Nb", "Nb", "Nb", "Nb", "Nb", "Nb", "Nb", "Nb", "Nb", "Nb", "Nb", "Nb", "C", "C", "C", "C", "C", "C", "C", "C", "C", "C", "C", "C", "Nb", "Nb", "Nb", "Nb", "Nb", "Nb", "Nb", "Nb", "Nb", "Nb", "Nb", "Nb", "Al", "Al", "Al", "Al", "Al", "Al", "Al", "Al", "Al", "Al", "Al", "Al", "Nb", "Nb", "Nb", "Nb", "Nb", "Nb", "Nb", "Nb", "Nb", "Nb", "Nb", "Nb", "C", "C", "C", "C", "C", "C", "C", "C", "C", "C", "C", "C"], "cartesian_positions_angstrom": [[0.096, 1.997, -17.868], [-4.27, 8.507, -17.812], [-9.37, 7.071, -17.817], [-3.536, 5.599, -17.819], [-0.611, 4.893, -17.837], [-6.461, 6.332, -17.776], [-7.193, 9.272, -17.765], [-7.908, 12.2, -17.785], [-10.095, 10.002, -17.784], [-2.804, 2.705, -17.81], [2.292, 4.179, -17.784], [-1.341, 7.791, -17.759], [-4.763, 6.819, -15.64], [-8.454, 10.606, -15.617], [-1.866, 6.05, -15.631], [-5.458, 9.789, -15.639], [1.695, 2.534, -15.647], [-1.142, 3.295, -15.653], [-10.574, 8.329, -15.614], [-7.738, 7.605, -15.617], [-6.991, 4.652, -15.601], [3.996, 4.758, -15.612], [0.976, 5.438, -15.593], [-3.946, 3.948, -15.571], [-0.001, 2.013, -13.38], [0.092, 6.792, -13.303], [-3.982, 9.383, -13.267], [-9.16, 8.148, -13.263], [-4.415, 6.562, -12.982], [-8.773, 10.97, -12.968], [-2.156, 2.208, -11.686], [-2.058, 6.539, -11.639], [-6.669, 6.439, -11.551], [2.053, 2.196, -11.569], [-6.504, 11.093, -11.569], [-6.556, 8.764, -10.12], [2.152, 4.418, -10.089], [-2.122, 4.357, -10.088], [-2.128, 8.665, -9.971], [-10.979, 8.818, -9.93], [-4.375, 8.709, -8.515], [-8.719, 8.787, -8.5], [0.01, 4.392, -8.496], [-4.297, 4.358, -8.492], [4.297, 4.39, -8.465], [-0.009, 2.211, -6.944], [-8.737, 6.558, -6.983], [-8.744, 10.944, -6.937], [0.013, 6.557, -6.94], [-4.368, 6.545, -6.951], [-6.555, 10.925, -5.408], [-2.185, 6.555, -5.408], [-6.555, 6.555, -5.408], [2.185, 2.185, -5.408], [-2.185, 2.185, -5.408], [-10.925, 8.74, -3.863], [-6.555, 4.37, -3.863], [-6.555, 8.74, -3.863], [2.185, 4.37, -3.863], [-2.185, 4.37, -3.863], [-4.37, 8.74, -2.318], [0.0, 4.37, -2.318], [-4.37, 4.37, -2.318], [-8.74, 8.74, -2.318], [-8.74, 13.11, -2.318], [-8.74, 6.555, -0.772], [0.0, 6.555, -0.772], [-4.37, 6.555, -0.772], [-8.74, 10.925, -0.772], [0.0, 2.185, -0.772], [-2.185, 6.555, 0.772], [2.185, 2.185, 0.772], [-2.185, 2.185, 0.772], [-6.555, 6.555, 0.772], [-6.555, 10.925, 0.772], [-6.555, 4.37, 2.318], [2.185, 4.37, 2.318], [-2.185, 4.37, 2.318], [-6.555, 8.74, 2.318], [-10.925, 8.74, 2.318], [0.0, 4.37, 3.863], [-8.74, 8.74, 3.863], [-8.74, 13.11, 3.863], [-4.37, 4.37, 3.863], [-4.37, 8.74, 3.863], [0.0, 6.555, 5.408], [-8.74, 10.925, 5.408], [0.0, 2.185, 5.408], [-4.37, 6.555, 5.408], [-8.74, 6.555, 5.408], [2.189, 2.11, 6.945], [-6.556, 6.626, 6.929], [-6.564, 10.912, 6.945], [-2.166, 2.187, 6.961], [-2.21, 6.534, 6.951], [-2.256, 8.789, 8.385], [2.248, 4.312, 8.42], [-10.918, 8.672, 8.537], [-6.602, 8.773, 8.543], [-2.211, 4.368, 8.564], [0.106, 4.483, 10.002], [-4.379, 8.863, 10.017], [-4.534, 4.307, 10.022], [-8.733, 12.98, 10.084], [-8.769, 8.703, 10.129], [-0.008, 2.225, 11.428], [-4.424, 6.578, 11.413], [1.539, 6.169, 11.712], [-1.602, 6.961, 11.707], [-8.994, 10.823, 11.743], [-8.582, 6.547, 11.823], [-10.525, 10.492, 14.01], [-6.957, 6.921, 14.052], [-7.641, 9.941, 14.031], [1.882, 4.796, 14.042], [-1.064, 5.541, 14.058], [-9.868, 7.688, 14.093], [-1.795, 8.382, 14.054], [-8.25, 12.776, 14.073], [-4.736, 9.221, 14.085], [-3.249, 3.271, 14.081], [-4.066, 6.256, 14.058], [-0.282, 2.571, 14.084], [3.105, 3.507, 16.196], [-6.39, 8.616, 16.221], [-9.289, 9.342, 16.249], [-3.474, 7.892, 16.221], [-5.671, 5.706, 16.224], [-2.742, 4.993, 16.205], [0.195, 4.258, 16.217], [-7.103, 11.516, 16.274], [0.927, 1.331, 16.26], [-0.542, 7.168, 16.257], [-1.98, 2.068, 16.254], [-8.578, 6.44, 16.307], [-5.174, 7.416, 17.522], [-2.256, 6.69, 17.518], [-7.353, 5.224, 17.545], [-4.438, 4.513, 17.521], [-1.517, 3.787, 17.508], [1.399, 3.056, 17.519], [-8.811, 11.06, 17.531], [0.672, 5.958, 17.524], [-0.781, 0.853, 17.525], [-10.986, 8.869, 17.551], [-8.074, 8.149, 17.552], [-5.899, 10.31, 17.56], [-4.684, 9.116, 18.829], [-1.769, 8.399, 18.81], [-6.862, 6.942, 18.82], [-3.952, 6.218, 18.799], [-1.037, 5.488, 18.798], [1.882, 4.758, 18.8], [-8.323, 12.771, 18.815], [-3.218, 3.311, 18.798], [-0.306, 2.582, 18.803], [-10.506, 10.593, 18.811], [-7.597, 9.852, 18.819], [-9.779, 7.67, 18.837], [-3.432, 7.862, 21.08], [-0.511, 7.142, 21.065], [-5.62, 5.683, 21.078], [-2.702, 4.96, 21.065], [0.218, 4.226, 21.067], [3.127, 3.498, 21.078], [-7.075, 11.507, 21.094], [-1.971, 2.047, 21.067], [0.941, 1.312, 21.077], [-9.26, 9.319, 21.089], [-6.352, 8.594, 21.091], [-8.528, 6.402, 21.088], [-4.69, 9.123, 23.354], [-1.77, 8.401, 23.338], [-6.868, 6.936, 23.357], [-3.961, 6.213, 23.346], [-1.036, 5.488, 23.318], [1.886, 4.761, 23.332], [-8.323, 12.772, 23.36], [-3.219, 3.305, 23.339], [-0.307, 2.57, 23.332], [-10.508, 10.584, 23.346], [-7.596, 9.856, 23.362], [-9.786, 7.667, 23.357], [-5.176, 7.407, 24.639], [-2.249, 6.682, 24.604], [-7.344, 5.218, 24.632], [-4.44, 4.507, 24.625], [-1.527, 3.771, 24.601], [1.398, 3.05, 24.612], [-8.81, 11.063, 24.64], [0.68, 5.966, 24.597], [-0.795, 0.871, 24.635], [-11.002, 8.875, 24.636], [-8.079, 8.133, 24.635], [-5.908, 10.324, 24.65]]}}, {"contact_face": "(0001)", "contact_strains_percent": [3.2, -5.0], "area_angstrom2": 114.6, "formula": "C28Al84Nb56Sb50", "electron_barrier_eV": 0.62, "hole_barrier_eV": 0.95, "interface_energy_J_per_m2": 1.18, "rough_electron_barriers_at_the_semiconductors_upper_and_lower_faces_from_the_field_in_its_middle_eV": [0.56, 0.68], "k_mesh": [4, 2, 1], "largest_force_eV_per_angstrom": 0.048, "relaxation_settled": true, "thickest_mixed_layer_angstrom": 0.0, "contact_atoms": 126, "contact_atoms_over_3.6_angstrom_from_the_semiconductors": 98, "structure_from_the_learned_potential": {"lattice_angstrom": [[4.37, 4.37, 0.0], [-13.11, 13.11, 0.0], [-2.542, -0.944, 40.413]], "species": ["Nb", "Nb", "Nb", "Nb", "Nb", "Nb", "Nb", "Nb", "Nb", "Nb", "Nb", "Nb", "Nb", "Nb", "Al", "Al", "Al", "Al", "Al", "Al", "Al", "Al", "Al", "Al", "Al", "Al", "Al", "Al", "Sb", "Sb", "Sb", "Sb", "Sb", "Sb", "Sb", "Al", "Al", "Al", "Al", "Al", "Al", "Sb", "Sb", "Sb", "Sb", "Sb", "Sb", "Al", "Al", "Al", "Al", "Al", "Al", "Sb", "Sb", "Sb", "Sb", "Sb", "Sb", "Al", "Al", "Al", "Al", "Al", "Al", "Sb", "Sb", "Sb", "Sb", "Sb", "Sb", "Al", "Al", "Al", "Al", "Al", "Al", "Sb", "Sb", "Sb", "Sb", "Sb", "Sb", "Al", "Al", "Al", "Al", "Al", "Al", "Sb", "Sb", "Sb", "Sb", "Sb", "Sb", "Al", "Al", "Al", "Al", "Al", "Al", "Sb", "Sb", "Sb", "Sb", "Sb", "Sb", "Al", "Al", "Al", "Al", "Al", "Al", "Sb", "Sb", "Sb", "Sb", "Sb", "Sb", "Sb", "Al", "Al", "Al", "Al", "Al", "Al", "Al", "Al", "Al", "Al", "Al", "Al", "Al", "Al", "Nb", "Nb", "Nb", "Nb", "Nb", "Nb", "Nb", "Nb", "Nb", "Nb", "Nb", "Nb", "Nb", "Nb", "C", "C", "C", "C", "C", "C", "C", "C", "C", "C", "C", "C", "C", "C", "Nb", "Nb", "Nb", "Nb", "Nb", "Nb", "Nb", "Nb", "Nb", "Nb", "Nb", "Nb", "Nb", "Nb", "Al", "Al", "Al", "Al", "Al", "Al", "Al", "Al", "Al", "Al", "Al", "Al", "Al", "Al", "Nb", "Nb", "Nb", "Nb", "Nb", "Nb", "Nb", "Nb", "Nb", "Nb", "Nb", "Nb", "Nb", "Nb", "C", "C", "C", "C", "C", "C", "C", "C", "C", "C", "C", "C", "C", "C"], "cartesian_positions_angstrom": [[-2.736, 5.313, -14.715], [-6.775, 12.505, -14.686], [2.884, 3.428, -14.664], [-7.376, 15.62, -14.67], [-6.178, 9.381, -14.684], [-2.11, 2.18, -14.674], [-5.552, 6.251, -14.677], [0.064, 4.383, -14.659], [-3.364, 8.432, -14.675], [-0.558, 7.505, -14.668], [-9.579, 13.442, -14.633], [-3.981, 11.562, -14.651], [0.703, 1.24, -14.6], [-8.948, 10.325, -14.593], [-3.242, 3.591, -12.522], [1.747, 4.751, -12.501], [-4.502, 9.785, -12.518], [-3.914, 6.701, -12.514], [-1.696, 8.899, -12.502], [-8.532, 16.863, -12.482], [-1.036, 5.801, -12.487], [-5.049, 12.956, -12.479], [-0.438, 2.73, -12.464], [-7.905, 14.037, -12.458], [-6.704, 7.45, -12.451], [-10.117, 11.699, -12.423], [-10.695, 14.847, -12.393], [-7.265, 10.72, -12.325], [-6.693, 12.831, -10.275], [-2.524, 6.32, -10.256], [-10.924, 13.179, -10.216], [-6.488, 8.855, -10.204], [-2.025, 3.142, -10.062], [2.144, 4.626, -9.888], [-2.072, 9.115, -9.867], [-4.407, 13.125, -8.656], [-4.151, 4.423, -8.52], [-8.783, 13.062, -8.55], [-13.045, 13.066, -8.52], [-4.393, 8.819, -8.474], [-0.067, 4.28, -8.426], [-8.758, 10.888, -7.008], [-8.729, 15.25, -7.0], [-4.354, 6.598, -6.932], [-4.388, 11.01, -6.978], [0.033, 2.105, -6.914], [-0.03, 6.555, -6.962], [-2.185, 10.925, -5.408], [-6.555, 10.925, -5.408], [2.185, 6.555, -5.408], [-2.185, 6.555, -5.408], [-6.555, 15.295, -5.408], [2.185, 2.185, -5.408], [-6.555, 8.74, -3.863], [-6.555, 13.11, -3.863], [-2.185, 4.37, -3.863], [-2.185, 8.74, -3.863], [-10.925, 13.11, -3.863], [2.185, 4.37, -3.863], [0.0, 8.74, -2.318], [-4.37, 8.74, -2.318], [-8.74, 17.48, -2.318], [0.0, 4.37, -2.318], [-4.37, 13.11, -2.318], [-8.74, 13.11, -2.318], [-4.37, 6.555, -0.772], [-4.37, 10.925, -0.772], [0.0, 2.185, -0.772], [0.0, 6.555, -0.772], [-8.74, 10.925, -0.772], [-8.74, 15.295, -0.772], [2.185, 6.555, 0.772], [-2.185, 6.555, 0.772], [-6.555, 15.295, 0.772], [2.185, 2.185, 0.772], [-2.185, 10.925, 0.772], [-6.555, 10.925, 0.772], [-2.185, 4.37, 2.318], [-2.185, 8.74, 2.318], [-10.925, 13.11, 2.318], [2.185, 4.37, 2.318], [-6.555, 8.74, 2.318], [-6.555, 13.11, 2.318], [-8.74, 17.48, 3.863], [0.0, 4.37, 3.863], [-4.37, 13.11, 3.863], [-8.74, 13.11, 3.863], [0.0, 8.74, 3.863], [-4.37, 8.74, 3.863], [0.0, 2.185, 5.408], [0.0, 6.555, 5.408], [-8.74, 10.925, 5.408], [-8.74, 15.295, 5.408], [-4.37, 6.555, 5.408], [-4.37, 10.925, 5.408], [-6.569, 15.282, 6.962], [2.187, 2.307, 6.915], [-2.188, 10.806, 6.923], [-6.543, 10.94, 6.958], [2.176, 6.584, 6.94], [-2.18, 6.512, 6.942], [-10.977, 13.208, 8.374], [-6.5, 8.654, 8.38], [-2.157, 8.64, 8.546], [-2.187, 4.357, 8.546], [2.156, 4.459, 8.549], [-6.555, 13.109, 8.598], [-8.889, 13.163, 10.009], [0.023, 0.246, 10.01], [-8.593, 8.727, 10.012], [-4.39, 8.516, 10.023], [-0.024, 4.41, 10.108], [0.021, 8.661, 10.11], [-8.712, 15.454, 11.417], [-4.319, 10.806, 11.434], [-0.028, 6.53, 11.705], [-10.226, 11.417, 11.739], [-7.175, 10.423, 11.762], [-4.742, 6.375, 11.775], [0.343, 2.34, 11.831], [-2.015, 10.032, 13.951], [1.416, 6.074, 13.962], [2.03, 2.892, 13.981], [-1.439, 6.998, 13.984], [-3.532, 4.906, 13.995], [-0.868, 3.812, 14.008], [-5.495, 14.181, 14.018], [-10.492, 12.923, 14.022], [-7.034, 8.915, 14.022], [-0.208, 0.706, 14.025], [-4.116, 7.941, 14.021], [-7.652, 11.99, 14.033], [-8.334, 15.089, 14.033], [-4.783, 11.119, 14.06], [-5.889, 7.502, 16.159], [2.509, 4.67, 16.168], [-0.88, 8.745, 16.175], [-2.472, 3.421, 16.185], [-12.156, 12.484, 16.194], [-9.979, 14.675, 16.197], [-7.152, 13.753, 16.198], [-4.322, 12.83, 16.204], [-0.278, 5.603, 16.201], [-3.692, 9.694, 16.196], [-3.07, 6.564, 16.208], [-9.322, 11.563, 16.235], [-6.495, 10.645, 16.237], [0.335, 2.494, 16.242], [-3.193, 11.451, 17.448], [-5.375, 9.255, 17.452], [-8.188, 10.202, 17.472], [-11.015, 11.132, 17.466], [-6.008, 12.404, 17.471], [-8.829, 13.326, 17.469], [-11.647, 14.238, 17.472], [-1.35, 2.059, 17.458], [-9.466, 16.431, 17.459], [0.846, 4.252, 17.468], [-1.957, 5.183, 17.463], [-4.762, 6.139, 17.441], [0.227, 7.37, 17.452], [-2.566, 8.325, 17.456], [-4.87, 11.023, 18.711], [-7.057, 8.831, 18.709], [-5.504, 14.142, 18.72], [-8.323, 15.072, 18.714], [-7.688, 11.964, 18.727], [-10.511, 12.891, 18.724], [-0.218, 0.699, 18.716], [1.353, 6.004, 18.715], [1.977, 2.891, 18.724], [-0.836, 3.824, 18.722], [-3.637, 4.763, 18.708], [-2.065, 10.081, 18.702], [-1.446, 6.952, 18.716], [-4.254, 7.895, 18.703], [-3.755, 9.642, 20.964], [-5.94, 7.456, 20.964], [-4.381, 12.765, 20.972], [-7.19, 13.711, 20.978], [-6.562, 10.58, 20.968], [-9.375, 11.519, 20.98], [-12.187, 12.448, 20.984], [2.488, 4.638, 20.985], [-9.994, 14.637, 20.984], [0.301, 2.446, 20.984], [-2.509, 3.38, 20.978], [-0.947, 8.701, 20.968], [-0.32, 5.566, 20.979], [-3.133, 6.511, 20.966], [-4.894, 11.007, 23.23], [-7.078, 8.828, 23.226], [-5.518, 14.134, 23.242], [-8.309, 15.066, 23.253], [-7.692, 11.95, 23.237], [-10.5, 12.886, 23.244], [-0.202, 0.698, 23.258], [1.362, 5.997, 23.25], [1.989, 2.891, 23.251], [-0.827, 3.813, 23.245], [-3.636, 4.757, 23.225], [-2.085, 10.076, 23.218], [-1.455, 6.938, 23.225], [-4.267, 7.884, 23.222], [-3.22, 11.439, 24.483], [-5.403, 9.252, 24.482], [-8.2, 10.189, 24.491], [-11.006, 11.128, 24.509], [-6.026, 12.376, 24.496], [-8.802, 13.31, 24.508], [-11.623, 14.245, 24.51], [-1.341, 2.056, 24.519], [-9.442, 16.442, 24.522], [0.856, 4.241, 24.514], [-1.965, 5.188, 24.488], [-4.772, 6.133, 24.473], [0.225, 7.363, 24.484], [-2.593, 8.31, 24.47]]}, "structure_relaxed_in_r2scan": {"lattice_angstrom": [[4.37, 4.37, 0.0], [-13.11, 13.11, 0.0], [-2.52, -0.922, 40.434]], "species": ["Nb", "Nb", "Nb", "Nb", "Nb", "Nb", "Nb", "Nb", "Nb", "Nb", "Nb", "Nb", "Nb", "Nb", "Al", "Al", "Al", "Al", "Al", "Al", "Al", "Al", "Al", "Al", "Al", "Al", "Al", "Al", "Sb", "Sb", "Sb", "Sb", "Sb", "Sb", "Sb", "Al", "Al", "Al", "Al", "Al", "Al", "Sb", "Sb", "Sb", "Sb", "Sb", "Sb", "Al", "Al", "Al", "Al", "Al", "Al", "Sb", "Sb", "Sb", "Sb", "Sb", "Sb", "Al", "Al", "Al", "Al", "Al", "Al", "Sb", "Sb", "Sb", "Sb", "Sb", "Sb", "Al", "Al", "Al", "Al", "Al", "Al", "Sb", "Sb", "Sb", "Sb", "Sb", "Sb", "Al", "Al", "Al", "Al", "Al", "Al", "Sb", "Sb", "Sb", "Sb", "Sb", "Sb", "Al", "Al", "Al", "Al", "Al", "Al", "Sb", "Sb", "Sb", "Sb", "Sb", "Sb", "Al", "Al", "Al", "Al", "Al", "Al", "Sb", "Sb", "Sb", "Sb", "Sb", "Sb", "Sb", "Al", "Al", "Al", "Al", "Al", "Al", "Al", "Al", "Al", "Al", "Al", "Al", "Al", "Al", "Nb", "Nb", "Nb", "Nb", "Nb", "Nb", "Nb", "Nb", "Nb", "Nb", "Nb", "Nb", "Nb", "Nb", "C", "C", "C", "C", "C", "C", "C", "C", "C", "C", "C", "C", "C", "C", "Nb", "Nb", "Nb", "Nb", "Nb", "Nb", "Nb", "Nb", "Nb", "Nb", "Nb", "Nb", "Nb", "Nb", "Al", "Al", "Al", "Al", "Al", "Al", "Al", "Al", "Al", "Al", "Al", "Al", "Al", "Al", "Nb", "Nb", "Nb", "Nb", "Nb", "Nb", "Nb", "Nb", "Nb", "Nb", "Nb", "Nb", "Nb", "Nb", "C", "C", "C", "C", "C", "C", "C", "C", "C", "C", "C", "C", "C", "C"], "cartesian_positions_angstrom": [[-2.729, 5.272, -14.729], [-6.782, 12.467, -14.707], [2.889, 3.387, -14.675], [-7.385, 15.587, -14.684], [-6.165, 9.342, -14.718], [-2.112, 2.131, -14.673], [-5.543, 6.222, -14.693], [0.065, 4.331, -14.66], [-3.355, 8.393, -14.697], [-0.557, 7.477, -14.684], [-9.583, 13.401, -14.652], [-3.974, 11.519, -14.663], [0.711, 1.206, -14.634], [-8.962, 10.279, -14.616], [-3.173, 3.603, -12.557], [1.792, 4.747, -12.512], [-4.493, 9.746, -12.55], [-3.849, 6.646, -12.543], [-1.692, 8.897, -12.522], [-8.506, 16.886, -12.515], [-1.074, 5.831, -12.516], [-5.111, 12.911, -12.504], [-0.467, 2.658, -12.486], [-7.836, 13.954, -12.518], [-6.614, 7.557, -12.511], [-10.119, 11.734, -12.441], [-10.684, 14.792, -12.428], [-7.184, 10.732, -12.396], [-6.627, 12.92, -10.225], [-2.482, 6.436, -10.252], [-10.896, 13.213, -10.194], [-6.538, 8.87, -10.187], [-2.074, 3.251, -10.001], [2.128, 4.735, -9.876], [-2.052, 9.253, -9.877], [-4.403, 13.136, -8.599], [-4.16, 4.431, -8.51], [-8.761, 13.08, -8.548], [-13.038, 13.091, -8.533], [-4.381, 8.813, -8.522], [-0.078, 4.314, -8.422], [-8.747, 10.915, -6.984], [-8.732, 15.27, -6.994], [-4.347, 6.608, -6.935], [-4.391, 10.986, -6.965], [0.029, 2.122, -6.916], [-0.041, 6.565, -6.948], [-2.185, 10.925, -5.408], [-6.555, 10.925, -5.408], [2.185, 6.555, -5.408], [-2.185, 6.555, -5.408], [-6.555, 15.295, -5.408], [2.185, 2.185, -5.408], [-6.555, 8.74, -3.863], [-6.555, 13.11, -3.863], [-2.185, 4.37, -3.863], [-2.185, 8.74, -3.863], [-10.925, 13.11, -3.863], [2.185, 4.37, -3.863], [0.0, 8.74, -2.318], [-4.37, 8.74, -2.318], [-8.74, 17.48, -2.318], [0.0, 4.37, -2.318], [-4.37, 13.11, -2.318], [-8.74, 13.11, -2.318], [-4.37, 6.555, -0.772], [-4.37, 10.925, -0.772], [0.0, 2.185, -0.772], [0.0, 6.555, -0.772], [-8.74, 10.925, -0.772], [-8.74, 15.295, -0.772], [2.185, 6.555, 0.772], [-2.185, 6.555, 0.772], [-6.555, 15.295, 0.772], [2.185, 2.185, 0.772], [-2.185, 10.925, 0.772], [-6.555, 10.925, 0.772], [-2.185, 4.37, 2.318], [-2.185, 8.74, 2.318], [-10.925, 13.11, 2.318], [2.185, 4.37, 2.318], [-6.555, 8.74, 2.318], [-6.555, 13.11, 2.318], [-8.74, 17.48, 3.863], [0.0, 4.37, 3.863], [-4.37, 13.11, 3.863], [-8.74, 13.11, 3.863], [0.0, 8.74, 3.863], [-4.37, 8.74, 3.863], [0.0, 2.185, 5.408], [0.0, 6.555, 5.408], [-8.74, 10.925, 5.408], [-8.74, 15.295, 5.408], [-4.37, 6.555, 5.408], [-4.37, 10.925, 5.408], [-6.573, 15.289, 6.957], [2.186, 2.314, 6.921], [-2.187, 10.83, 6.934], [-6.542, 10.95, 6.953], [2.176, 6.596, 6.954], [-2.176, 6.535, 6.957], [-10.988, 13.209, 8.351], [-6.516, 8.688, 8.368], [-2.164, 8.671, 8.547], [-2.168, 4.376, 8.55], [2.142, 4.463, 8.548], [-6.574, 13.122, 8.587], [-8.913, 13.202, 9.996], [0.021, 0.265, 9.99], [-8.613, 8.798, 10.004], [-4.411, 8.584, 10.026], [-0.024, 4.443, 10.152], [0.035, 8.712, 10.108], [-8.686, 15.476, 11.388], [-4.33, 10.895, 11.41], [-0.016, 6.591, 11.711], [-10.225, 11.456, 11.714], [-7.162, 10.385, 11.769], [-4.805, 6.447, 11.704], [0.333, 2.316, 11.81], [-1.914, 10.095, 13.974], [1.409, 6.089, 13.993], [1.987, 2.866, 14.016], [-1.366, 6.891, 14.03], [-3.495, 4.884, 14.039], [-0.782, 3.865, 14.071], [-5.428, 14.265, 14.036], [-10.414, 12.88, 14.04], [-6.957, 8.945, 14.05], [-0.162, 0.826, 14.072], [-4.123, 7.825, 14.045], [-7.594, 11.95, 14.061], [-8.337, 15.151, 14.034], [-4.709, 11.093, 14.058], [-5.872, 7.459, 16.167], [2.538, 4.643, 16.182], [-0.861, 8.705, 16.177], [-2.451, 3.388, 16.223], [-12.125, 12.466, 16.19], [-9.954, 14.643, 16.19], [-7.132, 13.738, 16.177], [-4.299, 12.803, 16.196], [-0.259, 5.583, 16.247], [-3.667, 9.636, 16.169], [-3.047, 6.52, 16.237], [-9.292, 11.543, 16.24], [-6.462, 10.617, 16.24], [0.354, 2.476, 16.282], [-3.191, 11.43, 17.447], [-5.36, 9.235, 17.454], [-8.172, 10.184, 17.478], [-11.003, 11.12, 17.466], [-5.996, 12.39, 17.465], [-8.813, 13.312, 17.475], [-11.628, 14.218, 17.488], [-1.337, 2.033, 17.491], [-9.45, 16.415, 17.465], [0.863, 4.235, 17.5], [-1.946, 5.164, 17.501], [-4.753, 6.116, 17.46], [0.231, 7.363, 17.485], [-2.561, 8.303, 17.465], [-4.875, 11.022, 18.719], [-7.061, 8.83, 18.717], [-5.51, 14.139, 18.718], [-8.323, 15.069, 18.722], [-7.688, 11.963, 18.732], [-10.508, 12.883, 18.734], [-0.214, 0.69, 18.736], [1.35, 6.001, 18.735], [1.983, 2.884, 18.75], [-0.837, 3.816, 18.752], [-3.646, 4.763, 18.731], [-2.078, 10.076, 18.706], [-1.454, 6.952, 18.744], [-4.262, 7.892, 18.714], [-3.791, 9.6, 20.966], [-5.981, 7.412, 20.964], [-4.414, 12.726, 20.973], [-7.218, 13.668, 20.984], [-6.591, 10.534, 20.973], [-9.4, 11.464, 20.988], [-12.217, 12.407, 20.991], [2.454, 4.597, 20.994], [-10.023, 14.584, 20.99], [0.273, 2.397, 20.997], [-2.546, 3.335, 20.995], [-0.99, 8.663, 20.978], [-0.356, 5.517, 20.997], [-3.167, 6.474, 20.978], [-4.891, 11.017, 23.225], [-7.07, 8.836, 23.219], [-5.514, 14.134, 23.247], [-8.315, 15.068, 23.261], [-7.687, 11.953, 23.242], [-10.5, 12.887, 23.249], [-0.206, 0.706, 23.254], [1.357, 6.001, 23.252], [1.984, 2.897, 23.246], [-0.832, 3.819, 23.248], [-3.634, 4.768, 23.23], [-2.083, 10.083, 23.215], [-1.454, 6.948, 23.231], [-4.265, 7.899, 23.222], [-3.197, 11.432, 24.472], [-5.384, 9.252, 24.477], [-8.181, 10.184, 24.49], [-11.0, 11.115, 24.507], [-6.013, 12.37, 24.498], [-8.794, 13.304, 24.505], [-11.614, 14.236, 24.5], [-1.328, 2.059, 24.508], [-9.433, 16.434, 24.513], [0.867, 4.237, 24.508], [-1.955, 5.181, 24.496], [-4.754, 6.127, 24.466], [0.24, 7.353, 24.486], [-2.576, 8.311, 24.468]]}}], "notes_on_the_results": {"notes": ["the chemical potentials given are in the middle of the range that the two crystals allow; the search could add or remove atoms at those, as if from a reservoir, and the interface energy includes what that gained; had the two crystals been their only source, with pure elements left over, the same cells would give about 1.3 J/m², or less if those elements reacted in turn"]}, "run_times": ["structure search with the learned potential PET-MAD, 3 runs (195 to 239 atoms): 1,563 to 1,704 s each on 16 vCPUs (AMD EPYC).", "r²SCAN relaxation in our DFT code, 2 runs (195 to 218 atoms): 397 to 415 s each on 16 vCPUs (AMD EPYC).", "r²SCAN single point in our DFT code (195 atoms): 429 s on 60 vCPUs (AMD EPYC).", "r²SCAN single point in our DFT code (218 atoms): 163 s on 60 vCPUs (AMD EPYC)."]}